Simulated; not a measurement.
{"formula": "SrMnHfN3", "space_group": "P2_1/m", "property": "refractive index and optical absorption", "method": {"name": "r²SCAN by independent particles, moved to HSE06's gap, without excitons, local fields, phonons or spin–orbit coupling", "program": "dft", "known_error": "We have no test on magnets, and in our tests on 54 other crystals with direct gaps over 1.2 eV, it missed the refractive index measured below the gap by 3% on average."}, "notes": ["HSE06 can hold up moments and open a false gap in a compound that is really a metal, as many with one d electron or a mixed valence are.", "The onsets share the error of HSE06's gap. In our tests on 44 magnetic insulators of 3d metals, HSE06 missed the measured gap, mostly an edge of absorption, by 0.7 eV on average, and was usually too wide.", "The remaining notes are on the crystal's structure and ground state.", "r²SCAN can choose the wrong magnetic order, or give one to a crystal that really has none."], "caution": "Some of these results are doubtful; see the notes after them.", "structure": {"cell": {"a": 7.016, "b": 3.436, "c": 7.839, "beta": 104.54}, "sites": [["Sr", "2e", 0.1871, 0.25, 0.1952], ["Mn", "2e", 0.0852, 0.25, 0.6059], ["Hf", "2e", 0.6551, 0.25, 0.1387], ["N", "2e", 0.1303, 0.25, 0.8553], ["N", "2e", 0.5534, 0.25, 0.8633], ["N", "2e", 0.8314, 0.25, 0.435]], "relaxed_in": "r²SCAN", "starting_structure": "a calculated one from the Alexandria database"}, "values": {"refractive_index_at_long_wavelengths": 2.71, "electronic_permittivity": 7.4, "refractive_index_at_589_nm": 3.46, "refractive_index_at_589_nm_by_polarisation": {"at 26° from a": 2.52, "at 40° from c": 3.68, "along b": 4.18}, "birefringence_at_long_wavelengths": 0.616, "birefringence_at_589_nm": 1.666, "abbe_number": null, "onset_of_direct_absorption_at_1_per_μm_eV": 2.02, "onset_above_band_gap_eV": 0.85, "onset_of_direct_absorption_at_10_per_μm_eV": 2.19, "direct_absorption_at_589_nm_per_μm": 5.3, "efficiency_of_an_ideal_solar_cell_0.5_μm_thick_by_direct_absorption_percent": 15.3}, "ground_state": {"method": "r²SCAN", "program": "dft", "energy_above_hull_meV_per_atom": 100, "magnetic_order": "antiferromagnetic"}, "notes_on_the_results": {"notes": ["Every transition is moved up by 0.92 eV, which makes the least direct gap 1.39 eV, as in HSE06. The band gap in HSE06 is 1.17 eV, and without phonons nothing is absorbed between the two.", "The transition across r²SCAN's least direct gap, at Γ, is weak: its Kane energy 2|p|²/m is 0.03 eV, as a mean over polarisations. The first transition at that point whose mean Kane energy is 1 eV or more lies 2.03 eV higher.", "Direct absorption that is under 1 per μm, but can still matter in a thick piece, begins at the least direct gap of 1.39 eV.", "Some polarisation reaches 1 per μm at 1.61 eV, but from 1.71 to 1.91 eV none does, and only at 2.14 eV do they all. The first polarisation lies along b and the last at 30° from a, 90° apart. In between, the strongest absorption falls back to 0.84 per μm, at 1.82 eV.", "Up to 8 eV, the mean ε₂, smoothed by 0.1 eV, has peaks of 4.7 at 2.3 eV, 6.5 at 2.9 eV, 6.4 at 4.6 eV and 5.5 at 6.3 eV.", "Light of 589 nm lies above the direct gap, so the index there is the real part of a complex one, which we haven't tested and which can change fast with the wavelength. The mean index doesn't rise from 656 nm to 486, where it is 3.10 and 2.92, so it has no Abbe number.", "The mean indices, the absorption, its onsets and the efficiency are from n and k averaged over the three principal polarisations, whose permittivities are the eigenvalues of the complex tensor. The electronic permittivity is the mean of those eigenvalues in the static limit, and so needn't be the mean index squared. At 589 nm the three polarisations have indices of 2.52, 3.68 and 4.18, and coefficients 4πk/λ of 0.82, 3.7 and 11 per μm. The onsets that are given for single polarisations are for linear ones, which needn't be these. Where the polarisations differ much, a real film or powder can be far from their mean, depending on its grains' size and orientation.", "Sunlight (AM1.5G) offers 41.4 mA/cm² above the band gap of 1.17 eV, of which a film 500 nm thick on a mirror, with no reflection at its front, absorbs 19.4 by direct transitions. With only the radiative loss of a perfect absorber with that gap, a film's efficiency would be 15.3%. That is as uncertain as the absorption near the edge.", "The shift exceeds the gap that it corrects, so the strength of the absorption near the edge is uncertain. Where that absorption is strong, the index is uncertain too, even at long wavelengths. In a magnet one shift for all transitions is crude, and those within an ion's own shell, which colour many such crystals, are missing.", "A weaker band lies below the main absorption, and the onset at 1 per μm may be either's.", "The remaining notes are on the crystal's structure and ground state.", "Calculated moments can open a gap as narrow as this crystal's in one that is really a metal, as r²SCAN's do in TaSe₂, though a real gap may also be wider."]}, "run_times": {"this_property": ["HSE06 single point with band energies (12 atoms, 48 k-points, bands at 5 k-points, spin-polarised): 42 s on 16 vCPUs (AMD EPYC).", "r²SCAN single point with independent-particle optics (12 atoms, 224 k-points, 112-point k-mesh for the optics, 135 bands, k·p interpolation between the k-points, spin-polarised): 65 s on 16 vCPUs (AMD EPYC).", "r²SCAN single point with independent-particle optics (12 atoms, 224 k-points, 1 k-point for the optics, 45 empty bands, spin-polarised): 64 s on 16 vCPUs (AMD EPYC).", "Together these used 46 vCPU-minutes."]}}